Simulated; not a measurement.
{"formula": "KNa2NiO2", "space_group": "P2_1/c", "property": "Bader charges", "method": {"name": "r²SCAN, with Bader's analysis of the density", "program": "our DFT code", "known_error": "In our tests on over 100 crystals, our DFT code's and VASP's mean charges of an element differed by 0.01 e in the median, and by about 0.3 e at most, in perchlorates, where our DFT code's match a calculation with all the electrons."}, "notes": ["A Bader charge is not an oxidation state: in a salt it's usually smaller, and in an alloy it also counts how the atoms share the space.", "Our own script averages the atoms' charges, and gives any maximum of the density on a bond between two like atoms of a non-metal or metalloid to those atoms.", "The remaining notes are on the crystal's structure and ground state.", "r²SCAN can choose the wrong magnetic order, or give one to a crystal that really has none."], "caution": "The crystal's structure or ground state is in some doubt; see the notes after the results.", "values": {"mean_charges_e": {"K": 0.75, "Na": 0.85, "Ni": 0.3, "O": -1.37}, "mean_basin_volumes_Å3": {"K": 20.6, "Na": 8.9, "Ni": 22.7, "O": 18.7}}, "structure": {"cell": {"a": 5.752, "b": 12.409, "c": 6.253, "beta": 117.91}, "sites": [["K", "4e", 0.1227, 0.129, 0.3096], ["Na", "4e", 0.4377, 0.7465, 0.7119], ["Na", "4e", 0.4835, 0.0019, 0.7641], ["Ni", "4e", 0.0026, 0.1233, 0.7611], ["O", "4e", 0.3384, 0.6135, 0.9285], ["O", "4e", 0.3444, 0.1377, 0.9503]], "relaxed_in": "r²SCAN", "starting_structure": "a calculated one from the Materials Project"}, "ground_state": {"method": "r²SCAN", "program": "our DFT code", "energy_above_hull_meV_per_atom": 21, "magnetic_order": "antiferromagnetic"}, "notes_on_the_results": {"notes": ["The remaining notes are on the crystal's structure and ground state.", "The crystal's relaxation began in space group Cmce with 24 atoms in the primitive cell, and didn't keep that symmetry.", "The pattern of the opposed spins is in doubt, since the order that was lowest in rougher runs seems to lack a change of structure by which the ground state gained.", "Without a U, the gap in r²SCAN of a compound with moments on an open d shell can be several times too narrow."]}, "run_times": {"this_property": ["Our DFT code, r²SCAN single point with Bader charges (48 atoms, 64 k-points, spin-polarised): 11 min on 16 vCPUs (AMD EPYC)."]}}